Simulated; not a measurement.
{"formula": "Rb2EuBr5", "space_group": "Pnma", "property": "Bader charges", "method": {"name": "r²SCAN+rVV10, with Bader's analysis of the density", "program": "our DFT code", "known_error": "In our tests on over 100 crystals, our DFT code's and VASP's mean charges of an element differed by 0.01 e in the median, and by about 0.3 e at most, in perchlorates, where our DFT code's match a calculation with all the electrons."}, "notes": ["A Bader charge is not an oxidation state: in a salt it's usually smaller, and in an alloy it also counts how the atoms share the space.", "Our own script averages the atoms' charges, and gives any maximum of the density on a bond between two like atoms of a non-metal or metalloid to those atoms.", "The remaining notes are on the crystal's structure and ground state.", "r²SCAN puts Eu's filled 4f levels too high, which narrows the gap of a compound of divalent Eu or closes it, and its volume can be 5% too small. It also binds trivalent Eu too weakly, by about 0.6 eV for each Eu atom beyond its usual error, in our test against measurement.", "Beside the open 4f shell of trivalent Ce, Eu or Yb, the gap in r²SCAN+rVV10 usually opens at the 4f levels, and was 4 to 8 times too narrow in our tests on five oxides.", "r²SCAN+rVV10 can choose the wrong magnetic order, or give one to a crystal that really has none."], "caution": "The crystal's structure or ground state is in some doubt; see the notes after the results.", "structure": {"cell": {"a": 13.44, "b": 9.4, "c": 8.402}, "sites": [["Rb", "8d", 0.1689, 0.0091, 0.0742], ["Eu", "4c", 0.0044, 0.25, 0.5655], ["Br", "4c", 0.0073, 0.25, 0.9207], ["Br", "4c", 0.1882, 0.25, 0.3903], ["Br", "4c", 0.2949, 0.25, 0.8529], ["Br", "8d", 0.0712, 0.5423, 0.6724]], "relaxed_in": "r²SCAN+rVV10", "starting_structure": "a guess, made by putting other elements into another crystal's structure, and relaxing or resizing it with learned potentials"}, "values": {"mean_charges_e": {"Rb": 0.84, "Eu": 1.87, "Br": -0.71}, "mean_basin_volumes_Å3": {"Rb": 27.1, "Eu": 18.5, "Br": 38.6}}, "ground_state": {"method": "r²SCAN+rVV10", "program": "our DFT code", "energy_above_hull_meV_per_atom": 0, "magnetic_order": "ferromagnetic", "kind_of_order_is_decided_in_this_method": false}, "notes_on_the_results": {"notes": ["The remaining notes are on the crystal's structure and ground state.", "Its Eu has a moment of about 6 μB, which marks it as trivalent, or nearly so. The real trivalent ion has no moment in its ground state, since its orbital moment, which is left out here, cancels its spin. r²SCAN+rVV10 also puts its one empty majority-spin 4f level at or just above the Fermi level, which closes any real gap or makes it far too narrow.", "The magnetic order is undecided, since the lowest states are too close to rank with confidence."]}, "run_times": {"this_property": ["Our DFT code, r²SCAN+rVV10 single point with Bader charges (32 atoms, 64 k-points, spin-polarised): 5.0 min on 16 vCPUs (Intel Xeon)."]}}